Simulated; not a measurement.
{"formula": "CaSc2AlO", "space_group": "P4/mmm", "property": "electric field gradients and quadrupole couplings", "method": {"name": "r²SCAN", "program": "dft", "known_error": "In our tests on 74 crystals, 83 quadrupole couplings of various elements lay typically 10% from the measured ones, and within 25% four times in five, though small ones can be far off."}, "notes": ["The gradients are for atoms at rest. Vzz is the tensor's principal value of largest size. A coupling is the size of eQVzz/h, for the isotope's tabulated quadrupole moment Q (Stone, IAEA, INDC(NDS)-0833, 2021)."], "caution": "Some of these results are doubtful; see the notes after them.", "structure": {"cell": {"a": 4.441, "c": 4.639}, "sites": [["Ca", "1a", 0, 0, 0], ["Sc", "2e", 0, 0.5, 0.5], ["Al", "1c", 0.5, 0.5, 0], ["O", "1b", 0, 0, 0.5]], "relaxed_in": "r²SCAN", "starting_structure": "a calculated one from the Alexandria database"}, "values": {"sites": {"Ca": {"Vzz_1e21_V_per_m2": -1.25, "asymmetry": 0.0, "isotope": "43Ca", "quadrupole_coupling_size_MHz": 1.23, "highest_NQR_line_MHz": 0.264}, "Sc": {"Vzz_1e21_V_per_m2": 2.7, "asymmetry": 0.97, "isotope": "45Sc", "quadrupole_coupling_size_MHz": 14.4, "highest_NQR_line_MHz": 2.77}, "Al": {"Vzz_1e21_V_per_m2": 0.49, "asymmetry": 0.0, "Vzz_axis": "along c", "isotope": "27Al", "quadrupole_coupling_size_MHz": 1.75, "highest_NQR_line_MHz": 0.525}, "O": {"Vzz_1e21_V_per_m2": -1.77, "asymmetry": 0.0, "isotope": "17O", "quadrupole_coupling_size_MHz": 1.09, "highest_NQR_line_MHz": 0.328}}}, "ground_state": {"method": "r²SCAN", "program": "dft", "energy_above_hull_meV_per_atom": 79, "magnetic_order": "none"}, "notes_on_the_results": {"notes": ["By Löwdin's projections, Al's p orbital along the axis of Vzz holds 0.96 electrons, and the two across it 0.96 each on average. These counts move charge from anions to cations, so they compare only between sites with like neighbours, and to about 0.03 electron. In our tests an imbalance of under 0.2 electron followed the gradient poorly.", "At Ca, Sc and O, a coarser mesh of k-points may change the gradient by up to a quarter, or by 0.04 × 10²¹ V/m² where it is small.", "Where the asymmetry is near 1, Vzz's sign and axis say little."]}, "run_times": {"this_property": ["r²SCAN single point with electric field gradients, 2 runs (5 atoms): 11 s (2,016 k-points) and 21 s (4,056 k-points) on 4 vCPUs.", "r²SCAN single point (5 atoms, 896 k-points): 7 s on 4 vCPUs (AMD EPYC).", "Together these used 2.6 vCPU-minutes."]}}